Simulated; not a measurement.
{"formula": "Ca(OH)2", "space_group": "P-3m1", "property": "the elastic constants, and the bulk, shear and Young's moduli, in a hybrid", "method": {"name": "small strains in a hybrid, starting from the crystal as relaxed in r²SCANh", "program": "dft", "run_in": "r²SCANh", "as_run": ["The DFT code strained the relaxed crystal in r²SCANh. Its stresses are corrected for a coarse k-mesh by runs of r²SCAN."], "by_quantity": ["bulk modulus: r²SCANh, Hill's mean"], "in_general": "The crystal is strained slightly along each independent direction, in the hybrid that relaxed it and its own magnetic order. Each cell's atoms are relaxed on a coarse k-mesh, and r²SCAN's change of stress on a fine one corrects for that, except in a magnetic or correlated insulator, or where a strain nearly closes r²SCAN's gap. The moduli are Hill's means at 0 K. The DFT code relaxes the crystal and each strained cell's atoms, and gives the stresses. Our own scripts combine them and fit the constants."}, "notes": ["The DFT code strained the relaxed crystal in r²SCANh. Its stresses are corrected for a coarse k-mesh by runs of r²SCAN."], "structure": {"cell": {"a": 3.579, "c": 4.846}, "sites": [["Ca", "1a", 0, 0, 0], ["O", "2d", "1/3", "2/3", 0.2357], ["H", "2d", "1/3", "2/3", 0.4336]], "relaxed_in": "r²SCANh", "starting_structure": "a measured one from the Crystallography Open Database"}, "values": {"bulk_modulus_in_GPa": 37, "shear_modulus_in_GPa": 23, "Young's_modulus_in_GPa": 57}, "notes_on_the_results": {"notes": ["Elastic constants in GPa (atoms relaxed under strains of about 1%, x along a and y in the plane of a and b): C₁₁ = 110, C₁₂ = 35.0, C₁₃ = 11.4, C₃₃ = 43.5, C₄₄ = 12.3, C₁₄ = −0.7.", "A polycrystal, by Hill's mean: bulk modulus 37.3 GPa, shear modulus 22.8 GPa, Young's modulus 56.8 GPa, Poisson's ratio 0.25.", "Held at the hybrid's lattice and not its own, and with its atoms relaxed, r²SCAN gives a bulk modulus of 37.9 GPa and a shear modulus of 22.8 GPa."]}, "run_times": {"this_calculation": ["r²SCAN relaxation in a fixed cell for the elastic constants, 5 runs (5 atoms, 384 k-points): from 6 s (4 steps) to 12 s (5 steps) on 4 vCPUs (AMD EPYC), summing to 49 s.", "r²SCANh relaxation in a fixed cell for the elastic constants, 4 runs (5 atoms, 72 k-points): from 9 s to 14 s (both of those: 1 step) on 16 vCPUs, summing to 47 s.", "r²SCAN single point for the elastic constants, 8 runs (5 atoms): from 1 s (72 k-points) to 2 s (384 k-points) on 4 vCPUs (AMD EPYC), summing to 12 s.", "Together these used 17 vCPU-minutes."]}}